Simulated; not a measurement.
{"formula": "NbCoAs", "space_group": "Pnma", "property": "dilute substitutional solute", "of": {"solute": "Cu"}, "method": {"name": "r²SCAN supercell, relaxed in a fixed cell and corrected for its strain", "program": "dft", "known_error": "In pure non-magnetic metals, plain r²SCAN missed 22 measured heats of solution by 0.13 eV on average and up to 0.5, 32 changes of volume by 0.6 Å³ and up to 3.8, with transition metals' the worst, and 18 bindings with a vacancy by 0.07 eV and up to 0.2, and all three heats at saturation were 0.3 to 0.7 eV too high; no compound was checked; no magnet was checked in this functional."}, "notes": ["One atom of Cu took the place of one of As or Nb or Co in a ferromagnetic supercell of 48 atoms that repeats every 9.5 Å, and the atoms were relaxed in the fixed cell. Each of three unlike sites was calculated.", "The remaining notes are on the crystal's structure and ground state.", "r²SCAN puts the magnetic metals Cr, Fe and Co too low in energy beside many of their compounds, so one that has been made can seem unstable, most of all where that element is among its competing phases.", "r²SCAN can give a metal moments that are too large, or that the real one lacks, and can choose the wrong order."], "values": {"replaces": "As", "heat_of_solution_from_its_element_eV": 0.51, "chemical_potential_of_the_replaced_atom_for_that_heat_from_its_element_eV": -1.25, "heat_of_solution_at_saturation_eV": 0.51, "change_of_volume_Å3_per_solute_atom": -2.2}, "structure": {"cell": {"a": 6.302, "b": 3.715, "c": 7.139}, "sites": [["Nb", "4c", 0.02, 0.25, 0.1712], ["Co", "4c", 0.1462, 0.25, 0.5659], ["As", "4c", 0.28, 0.25, 0.8793]], "relaxed_in": "r²SCAN", "starting_structure": "a calculated one from the Materials Project"}, "ground_state": {"method": "r²SCAN", "program": "dft", "energy_above_hull_meV_per_atom": 32, "magnetic_order": "ferromagnetic"}, "notes_on_the_results": {"notes": ["Its heat of solution on As is 0.51 eV, counted from fcc Cu (space group Fm-3m). By these energies the host lies above a mixture of other phases, and so can't grow in equilibrium. The conditions that those would set stand in for its growth, and of them the one that favours the solute most is taken, with a chemical potential, counted from the element at 0 K, of −1.25 eV for As, in equilibrium with solid NbAs from the Materials Project and solid Nb₂As (structure by analogy). The heat would be 0.71 eV on Nb and 0.80 eV on Co, in the growth that favours each. So those differences needn't be site preferences. The Cu prefers the site of As to that of Co by 0.29 eV where the host is grown poorest in As, and the site of Nb to that of Co by 0.08 eV where it is poorest in Nb or Co. None of the compounds of Cu that were calculated would form first in that growth, so the heat at saturation is the same. The higher the heat at saturation, the less dissolves. The host lies 32 meV per atom above its competing phases of other formulas, and is taken as level with them for the chemical potentials, which is a convention: setting them by the host and some of those phases could move a heat by many times that much.", "With the Cu on As, relaxing moves the nearest atoms: 4 Co by 0.04 Å outwards on average; 5 Nb by 0.06 Å inwards on average. The Cu ends 0.07 Å off the site, and as nearest neighbours has 4 Co at 2.39 to 2.44 Å and 5 Nb at 2.61 Å. By the cell's stress and the host's bulk modulus, each atom of Cu would shrink the crystal by 2.2 Å³, or 16% of a mean atom's volume. The Cu has next to no moment. It changes the crystal's net moment by −1.58 μB.", "On Nb the Cu would change the volume by −2.8 Å³, and has 5 As at 2.47 to 2.70 Å, 6 Co at 2.76 to 3.09 Å and 2 Nb at 3.02 Å. On Co it would change the volume by +2.3 Å³, and has 4 As at 2.38 to 2.44 Å, 5 Nb at 2.84 Å and 2 Co at 2.88 Å.", "No site between the atoms was calculated. Each cell was relaxed again after the Cu had been pushed 0.3 Å off its place, so that no symmetry could hold it. That gained no more than 0.02 eV. A lower form may still have been missed. Zero-point motion and the entropy of vibrations are left out."]}, "run_times": {"this_property": ["Choice of a supercell: 2 s on 16 vCPUs (AMD EPYC).", "r²SCAN single point, 12 runs (spin-polarised): from 16 s (12 atoms, 864 k-points) to 15 min (48 atoms, 6×6×6 k-mesh) on 16 vCPUs, summing to 53 min.", "r²SCAN relaxation in a fixed cell, 9 runs (48 atoms, 3×3×3 k-mesh, spin-polarised): from 44 s (4 steps) to 5.5 min (6 steps) on 16 vCPUs, summing to 24 min.", "Together these used 20 vCPU-hours.", "Its runs, timed or not, include those on the perfect crystal, but not any shared ones behind its elements' energies and its competing phases."]}}